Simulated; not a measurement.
{"formula": "Cs2KIrO6", "space_group": "Fm-3m", "property": "effective masses", "method": {"name": "r²SCAN without spin–orbit coupling or phonons, as the bare bands' conductivity masses, averaged over each edge's carriers at 300 K", "program": "The DFT code and BoltzTraP2 26.3.1"}, "notes": ["The distance to the next band is the least at one k-point, among the states within 0.1 eV of the edge.", "Spin–orbit coupling on its heavy atoms can change the masses markedly."], "caution": "Some of these results are doubtful; see the notes after them.", "structure": {"cell": {"a": 8.987}, "sites": [["Cs", "8c", 0.25, 0.25, 0.25], ["K", "4a", 0, 0, 0], ["Ir", "4b", 0.5, 0.5, 0.5], ["O", "24e", 0.2953, 0, 0]], "relaxed_in": "r²SCAN", "starting_structure": "a calculated one from the Alexandria database"}, "values": {"electron_mass_mₑ": 1.4, "electron_density_of_states_mass_mₑ": 2.7, "effective_density_of_conduction_states_at_300_K_per_cm3": 1.1e+20, "conduction_bottom_at": "X", "distance_to_the_next_conduction_band_eV": 0.35, "hole_mass_mₑ": 7.8, "hole_density_of_states_mass_mₑ": 21, "effective_density_of_valence_states_at_300_K_per_cm3": 2.3e+21, "valence_top_at": "Γ", "distance_to_the_next_valence_band_eV": 0.0}, "ground_state": {"method": "r²SCAN", "program": "dft", "energy_above_hull_meV_per_atom": 49, "magnetic_order": "none"}, "notes_on_the_results": {"notes": ["Three bands meet at the valence top, to within 5 meV.", "The gap of these bands, 0.74 eV, is well under HSE06's with spin–orbit coupling, 1.48, so their edges may be other states than the real ones, or have other shapes.", "The remaining notes are on the crystal's structure and ground state.", "Another structure of this formula, one from our own calculations in space group Cm, lies 35 meV per atom below the crystal.", "In our tests on compounds of Rh, Ir, Pd, Pt or Au with oxygen or a halogen, so narrow a gap in r²SCAN was typically 45 to 65% narrower than HSE06's, which may itself be too wide."], "on_the_method": {"known_error": "We have no test on bands as narrow as its holes', whose masses depend strongly on the functional, and whose real carriers often hop as small polarons."}}, "run_times": {"this_property": ["r²SCAN single point with band energies, 3 runs (10 atoms, 5×5×5 k-mesh): from 5 s (bands at 45 k-points) to 14 s (bands at 116 k-points) on 4 vCPUs, summing to 26 s.", "r²SCAN single point with band energies, 2 runs (10 atoms, 5×5×5 k-mesh, bands at 320 k-points): 6 to 12 s each on 16 vCPUs.", "BoltzTraP2, band interpolation and Boltzmann transport (10 atoms, 6 bands, 145 irreducible k-points): 7 s on 4 vCPUs (AMD EPYC).", "Together these used 7.0 vCPU-minutes."]}}